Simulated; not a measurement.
{"formula": "CsLaNiBr6", "space_group": "P312", "property": "relaxed structure and formation energy", "method": {"name": "r²SCAN+U+rVV10 (U = 2.4 eV on Ni)", "program": "dft", "known_error": "On oxides and halides with a U in our tests, it missed measured formation enthalpies by 0.03 eV per atom and volumes by 2% on average. Its competing phases and elements may have used any of our builds. Put on one zero, their energies agreed within 0.13 meV per atom in nine of ten, but about one magnetic run in fifty ended in another state."}, "notes": ["A learned potential took the relaxation's first steps, and DFT finished it. No distortion of lower symmetry was looked for, except any that an order of spins or orbitals brings, so the crystal may be unstable against one.", "The hull is built from a list of measured and predicted phases of these elements, in the same method. Most of those were relaxed by a learned potential and then loosely by DFT, which in a few left the potential's cell as it was.", "The energies of the metals with a U, and of O₂, F₂ and Cl₂, each have a shift that is fitted to measured formation enthalpies.", "Our list of phases has no other structure of this formula, so none was compared.", "In our tests on five chlorides and bromides, the gap in r²SCAN with a U was up to 1.5 eV too narrow.", "r²SCAN+U+rVV10 can choose the wrong magnetic order, or give one to a crystal that really has none."], "caution": "Some of these results are doubtful; see the notes after them.", "values": {"formation_energy_eV_per_atom": -1.617, "energy_above_hull_meV_per_atom": 111, "band_gap_eV": 2.99, "gap_is_direct": false, "least_direct_gap_eV": 3.16, "density_g_per_cm3": 3.83, "volume_Å3_per_atom": 39.06, "magnetic_order": "ferromagnetic", "kind_of_order_is_decided_in_this_method": false, "net_moment_μB_per_formula_unit": 2.0, "dimensions_of_bonding": 3, "is_polar": false, "nearest_neighbours_Å": {"Ni–Br": 2.59, "La–Br": 2.94, "Cs–Br": 3.56}, "neighbours": {"Cs": "6 Br at 3.56 Å [CsBr₆ octahedron, angles 78 to 107°]", "La": "6 Br at 2.94 Å [LaBr₆ octahedron, angles 77 to 95°]", "Ni": "6 Br at 2.59 Å [NiBr₆ octahedron, angles 88 to 94°]", "Br": "1 Ni at 2.59 Å, 1 La at 2.94 Å and 1 Cs at 3.56 Å"}, "lowest_mixture_of_other_formulas": [{"formula": "CsNiBr3", "space_group": "P6_3/mmc", "share_of_atoms": 0.556, "formation_energy_eV_per_atom": -1.27, "structure_is_from": "the Materials Project"}, {"formula": "LaBr3", "space_group": "P6_3/m", "share_of_atoms": 0.444, "formation_energy_eV_per_atom": -2.301, "structure_is_from": "the Materials Project"}], "energy_above_that_mixture_meV_per_atom": 111}, "structure": {"cell": {"a": 7.137, "c": 7.968}, "sites": [["Cs", "1a", 0, 0, 0], ["La", "1d", "1/3", "2/3", 0.5], ["Ni", "1f", "2/3", "1/3", 0.5], ["Br", "6l", 0.3814, 0.0376, 0.6945]], "relaxed_in": "r²SCAN+U+rVV10 (U = 2.4 eV on Ni)", "before_relaxation": {"source": "a calculated one from the Alexandria database", "space_group": "P312", "cell": {"a": 7.247, "c": 8.134}, "sites": [["Cs", "1a", 0, 0, 0], ["La", "1d", "1/3", "2/3", 0.5], ["Ni", "1f", "2/3", "1/3", 0.5], ["Br", "6l", 0.3884, 0.0376, 0.6911]]}}, "notes_on_the_results": {"notes": ["Another state ties with parallel spins, which are shown by convention.", "Through its 6 Br, La shares edges with 3 Ni. Through its 6 Br, Ni shares edges with 3 La. That count leaves out Cs.", "The formation energy is relative to bcc Cs, double hcp La, Ni's fitted energy and solid Br₂.", "The magnetic order is undecided, since the lowest states are too close to rank with confidence. The spins lie 7.1 Å or more apart and hardly couple, so they would be paramagnetic at all but the lowest temperatures.", "Occupations of the d shells' natural orbitals, out of 1 for each spin, with U = 2.4 eV on Ni: Ni, majority 1.00 × 5 and minority 1.00 × 3, 0.18 × 2.", "The band gap runs from the top of the valence bands at a point near k = (0, 0, 0.15) in the majority spin to the bottom of the conduction bands at a point near k = (0.67, −0.33, 0.21) in the other. The least direct gap within one spin lies at M. Here k is in the reciprocal axes of the conventional cell."]}, "run_times": {"relaxation_and_ground_state": ["The learned potential PET-OMat, first guess at the structure, which DFT may not use (9 atoms): 9 s on 4 vCPUs (Intel Xeon).", "r²SCAN+U+rVV10 single point, 7 runs: from 10 s (9 atoms, 3×3×3 k-mesh, light settings) to 33 s (18 atoms, 12 k-points, spin-polarised, light settings) on 4 vCPUs (Intel Xeon), summing to 2.6 min.", "r²SCAN+U+rVV10 relaxation, 3 runs (spin-polarised): from 17 s (9 atoms, 48 k-points, 7 steps) to 23 s (18 atoms, 75 k-points, 2 steps) on 16 vCPUs (Intel Xeon), summing to 58 s.", "r²SCAN+U+rVV10 single point with band energies, 3 runs (9 atoms, 150 k-points, spin-polarised): from 15 s (bands at 14 k-points) to 35 s (bands at 31 k-points) on 16 vCPUs (Intel Xeon), summing to 70 s.", "Together these used 45 vCPU-minutes."]}}